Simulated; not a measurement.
{"formula": "ZrFePd6", "space_group": "P4/mmm", "property": "plasma frequency and Fermi velocity", "method": {"name": "r²SCAN", "program": "The DFT code and BoltzTraP2 26.3.1", "known_error": "In our tests on 28 metals, its plasma frequencies missed the measured ones by 13% in the median and were mostly too high, most of all in the magnets Fe and FeSn, at 1.7 and 2.6 times the measured."}, "notes": ["BoltzTraP2 interpolated the bands from 405 irreducible k-points. The sums over the Fermi surface are at 300 K, without spin–orbit coupling. The plasma frequency is Drude's, unscreened. All electrons are taken to have one mean free path λ, which isn't calculated. Correlations that make electrons heavier are left out.", "These are the figures of the magnetic order that is given, and can change much with that order.", "The remaining notes are on the crystal's structure and ground state.", "r²SCAN can give a metal moments that are too large, or that the real one lacks, and can choose the wrong order."], "values": {"plasma_frequency_eV": 3.59, "rms_fermi_velocity_1e5_m_per_s": 5.04, "resistivity_times_mean_free_path_1e-16_ohm_m2": 23.1, "lowest_plasma_frequency_eV": 2.83, "highest_plasma_frequency_eV": 3.92, "resistivity_times_mean_free_path_along_best_axis_1e-16_ohm_m2": 20.2, "resistivity_times_mean_free_path_along_worst_axis_1e-16_ohm_m2": 32.7, "spin_polarisation_of_current_percent": 42}, "structure": {"cell": {"a": 3.943, "c": 7.833}, "sites": [["Zr", "1a", 0, 0, 0], ["Fe", "1b", 0, 0, 0.5], ["Pd", "1c", 0.5, 0.5, 0], ["Pd", "1d", 0.5, 0.5, 0.5], ["Pd", "4i", 0, 0.5, 0.2575]], "relaxed_in": "r²SCAN", "starting_structure": "a calculated one from the Alexandria database"}, "ground_state": {"method": "r²SCAN", "program": "dft", "energy_above_hull_meV_per_atom": 0, "magnetic_order": "ferromagnetic"}, "notes_on_the_results": {"notes": ["The plasma frequency is 3.92 eV in the ab plane and 2.83 along c, with a root mean square of 3.59.", "The resistivity times λ is 20.2 × 10⁻¹⁶ Ω m² in the ab plane and 32.7 along c, with a harmonic mean of 23.1.", "The mean plasma frequency is 3.02 eV for the majority spin and 1.94 eV for the minority spin, which add in squares. In these sums the two spins have 0.14 and 0.16 states per eV and atom, with root-mean-square velocities of 6.28 and 3.69 × 10⁵ m/s. With one relaxation time, the current's spin polarisation is 42%, in favour of the majority spin."]}, "run_times": {"this_property": ["r²SCAN single point with band energies, 5 runs (8 atoms, 800 k-points, spin-polarised): from 12 s (bands at 72 k-points) to 29 s (bands at 320 k-points) on 16 vCPUs (AMD EPYC), summing to 1.7 min.", "BoltzTraP2, band interpolation and Boltzmann transport, 3 runs (8 atoms, 14 bands): from 8 s (72 irreducible k-points) to 15 s (405 irreducible k-points) on 4 vCPUs (AMD EPYC), summing to 35 s.", "Together these used 30 vCPU-minutes."]}}